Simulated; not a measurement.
{"formula": "C13H8CuN7S", "space_group": "P2_1/m", "property": "band gap", "method": {"name": "HSE06, without phonons or spin–orbit coupling, but for the values that name the coupling", "program": "dft", "known_error": "In our tests on 80 compounds of Cu or Ag, HSE06 missed the measured gap by 0.35 eV on average, and was usually too narrow."}, "notes": ["Coordinates of k are in the reciprocal axes of the conventional cell."], "values": {"band_gap_eV": 1.35, "gap_type": "direct", "valence_top_at": "zone-boundary point k = (0.5, 0, −0.5)", "conduction_bottom_at": "zone-boundary point k = (0.5, 0, −0.5)", "least_direct_gap_eV": 1.35, "band_gap_with_spin_orbit_eV": 1.35}, "structure": {"cell": {"a": 5.85, "b": 17.302, "c": 6.442, "beta": 105.61}, "sites": [["Cu", "2e", 0.0247, 0.25, 0.4538], ["C", "2e", 0.5755, 0.25, 0.6147], ["C", "4f", 0.0094, 0.038, 0.6731], ["C", "4f", 0.0179, 0.0801, 0.8719], ["C", "4f", 0.1751, 0.6512, 0.906], ["C", "4f", 0.189, 0.6111, 0.094], ["C", "4f", 0.2269, 0.1298, 0.2184], ["C", "4f", 0.2293, 0.0887, 0.0347], ["N", "2e", 0.7376, 0.25, 0.5397], ["N", "4f", 0.029, 0.1622, 0.2479], ["N", "4f", 0.2008, 0.534, 0.4771], ["N", "4f", 0.2107, 0.0047, 0.6534], ["H", "4f", 0.3324, 0.6767, 0.8758], ["H", "4f", 0.3579, 0.6039, 0.2126], ["H", "4f", 0.3879, 0.1372, 0.348], ["H", "4f", 0.3928, 0.0631, 0.02], ["S", "2e", 0.3566, 0.25, 0.7287]], "relaxed_in": "r²SCAN+rVV10", "starting_structure": "a measured one from the Crystallography Open Database"}, "ground_state": {"method": "r²SCAN+rVV10", "program": "dft", "energy_above_hull_meV_per_atom": 315, "band_gap_eV": 0.47, "magnetic_order": "none"}, "notes_on_the_results": {"notes": ["Spin–orbit coupling doesn't change the gap in r²SCAN on this structure, and so is taken not to change HSE06's.", "The remaining notes are on the crystal's structure and ground state.", "Its volume ends 7% smaller and its cell's b ends 7% shorter than in the measured structure from which it began. The calculation leaves out thermal and zero-point expansion."]}, "run_times": {"this_property": ["HSE06 single point with band energies (60 atoms, 20 k-points, bands at 7 k-points): 40 s on 32 vCPUs (AMD EPYC).", "r²SCAN single point, 2 runs (60 atoms): 12 s (16 k-points) and 23 s (80 k-points) on 16 vCPUs (AMD EPYC).", "r²SCAN single point with band energies, 2 runs (60 atoms, 40 k-points): 33 s (bands at 36 k-points) and 60 s (bands at 109 k-points) on 16 vCPUs (AMD EPYC).", "r²SCAN+SOC single point with band energies (60 atoms, 24 k-points, with a search for the band edges over many further k-points): 41 s on 16 vCPUs (AMD EPYC).", "Together these used 66 vCPU-minutes.", "Of these, the runs added for a study of the band edges with spin–orbit coupling (methods run: r²SCAN, r²SCAN+SOC) used 45 vCPU-minutes.", "A calculation may also rest on runs that weren't added for it."]}}